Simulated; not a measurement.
{"formula": "FrAg2Br3", "space_group": "Cmcm", "property": "electric field gradients and quadrupole couplings", "method": {"name": "r²SCAN+rVV10", "program": "dft", "known_error": "In our tests on 74 crystals, 83 quadrupole couplings of various elements lay typically 10% from the measured ones, and within 25% four times in five, though small ones can be far off."}, "notes": ["The gradients are for atoms at rest. Vzz is the tensor's principal value of largest size. A coupling is the size of eQVzz/h, for the isotope's tabulated quadrupole moment Q (Stone, IAEA, INDC(NDS)-0833, 2021). A site's number counts its element's sites in the structure's order.", "We haven't compared a gradient at Fr with measurement, so the known error doesn't cover it.", "The values leave out spin–orbit coupling.", "The remaining notes are on the crystal's structure and ground state.", "Nearly all the compounds of Fr from which the hull is built are copies of like elements' compounds, so a missing competing phase is likelier than usual.", "r²SCAN+rVV10 puts Cu's and Ag's filled d levels too high, so such a compound's gap is typically 1 to 2 eV too narrow, and can close."], "values": {"sites": {"Fr": {"Vzz_1e21_V_per_m2": 13.6, "asymmetry": 0.6}, "Ag": {"Vzz_1e21_V_per_m2": -4.87, "asymmetry": 0.66}, "Br1": {"Vzz_1e21_V_per_m2": 3.99, "asymmetry": 0.73, "Vzz_axis": "along a", "isotope": "79Br", "quadrupole_coupling_size_MHz": 29.8, "highest_NQR_line_MHz": 16.2}, "Br2": {"Vzz_1e21_V_per_m2": 17.5, "asymmetry": 0.79, "Vzz_axis": "at 34° to its shortest bond (to Ag)", "isotope": "79Br", "quadrupole_coupling_size_MHz": 131, "highest_NQR_line_MHz": 71.7}}}, "structure": {"cell": {"a": 10.528, "b": 12.757, "c": 5.921}, "sites": [["Fr", "4c", 0, 0.1866, 0.25], ["Ag", "8e", 0.3305, 0, 0], ["Br", "4c", 0, 0.6223, 0.25], ["Br", "8g", 0.2046, 0.8626, 0.25]], "relaxed_in": "r²SCAN+rVV10", "starting_structure": "a guess, made by putting other elements into another crystal's structure, with its cell estimated from like compounds, by learned potentials and a fit to DFT's volumes"}, "ground_state": {"method": "r²SCAN+rVV10", "program": "dft", "energy_above_hull_meV_per_atom": 19, "magnetic_order": "none"}, "notes_on_the_results": {"notes": ["By Löwdin's projections, Br1's p orbital along the axis of Vzz holds 1.83 electrons, and the two across it 1.86 each on average; Br2's p orbital along the axis of Vzz holds 1.78 electrons, and the two across it 1.92 each on average. These counts move charge from anions to cations, so they compare only between sites with like neighbours, and to about 0.03 electron. In our tests an imbalance of under 0.2 electron followed the gradient poorly."]}, "run_times": {"this_property": ["r²SCAN+rVV10 single point with electric field gradients (12 atoms, 120 k-points): 42 s on 4 vCPUs (Intel Xeon).", "r²SCAN+rVV10 single point (12 atoms, 120 k-points): 1.8 min on 4 vCPUs (Intel Xeon).", "Together these used 10 vCPU-minutes."]}}